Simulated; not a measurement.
{"material": "amorphous SiO₂/largely crystalline HfO₂ with an oxide layer of 75% Ca and 25% Nb", "family": "dipole layers between amorphous silica and largely crystalline hafnia", "design": {"dopant": "Nb", "codopant": "Ca", "share": 75}, "added_cations_1e14_per_cm2": {"Ca": 5.44, "Nb": 1.81}, "method": "Learned potentials made this structure. NEP89 quenched the two films, and PET-MAD relaxed them, and then, with every mass set to 25 u, melted the middle of the stack at 5000 K, held it at 3200 K for 4.5 ps, cooled it to 1400 K in 9 ps and then to 100 K, and relaxed it. r²SCAN at 500 eV (PAW, Γ point, dipole correction) then relaxed it for up to 12 steps, towards 0.12 eV/Å. Atoms tagged 0 stayed where the potentials put them, and those tagged 2 moved as one body. The undoped stacks' and crystalline oxides' values were calculated beforehand in the DFT code, with the same PAW files. A threshold shift is the vacuum step of a blank, which is the same stack with a layer of HfO₂, less this stack's.", "check_against_measurements": "This method missed its check: for six elements, differences between mean shifts were 0.32 V off, where 0.25 was allowed and predicting no change gives 0.44. That supports a large change's direction, and not its size. The other quantities are unchecked. No measured shift was compared for Ca. No measured shift was compared for Nb.", "limits": "There is no silicon channel, gate metal or fixed charge, and the layer was put at the interface by hand. The potentials have no explicit long-range electrostatics. PET-MAD's energies favour large dipoles more than r²SCAN's do, so it probably exaggerates differences between layers. The slab's free faces can set its gap. The melt's height is fixed by an assumed volume for each oxide, which the added thickness mostly repeats.", "note": "This is one small glass. Its step scatters from glass to glass by 0.6 to 1.2 V, depending on the layer, so only the mean of many is a prediction. A state's shares are as the DFT code divides it among the atoms, and another division would give other shares.", "zero_of_the_shifts": "The blank only adds HfO₂ to HfO₂, which should shift nothing, yet its vacuum step lies 0.26 ± 0.05 V from that of the stack with no layer, for an unknown cause. So the zero of these shifts is unsure by about that much, and those from the blank were mostly more negative than the measured ones.", "threshold_shift_of_all_cells_V": {"mean": -0.777, "standard_error": 0.077, "cells": 128, "mean_from_the_stack_with_no_layer": -0.513}, "r2SCAN": {"vacuum_step_hafnia_less_silica_eV": 0.519, "slab_gap_eV": 3.364, "highest_filled_state_shares": {"O": 0.95, "Si": 0.0, "Hf": 0.05, "Ca": 0.0, "Nb": 0.0}, "lowest_empty_state_shares": {"O": 0.58, "Si": 0.36, "Hf": 0.0, "Ca": 0.06, "Nb": 0.01}, "threshold_shift_V": -1.858, "largest_force_left_eV_per_angstrom": 0.094, "dopants": {"Ca": {"effective_coordination_number": 4.66, "oxygen_bond_angstrom": 2.319, "share_of_its_oxygens_on_Si": 0.54, "share_of_its_oxygens_on_Hf": 0.46}, "Nb": {"effective_coordination_number": 4.3, "oxygen_bond_angstrom": 1.901, "share_of_its_oxygens_on_Si": 0.36, "share_of_its_oxygens_on_Hf": 0.36}}, "Si_O_Si_bridges": 42, "oxygens_on_one_Si": 12, "O_O_bonds": 0}, "structure_from_the_learned_potentials": {"cell_angstrom": [10.5, 10.5, 29.0], "elements": "O Si O O O O Si O O O Si O O O Si O O Si O Si O Si O O O Si O Si Si O Si Si O O O O Si O O O O O Si O O O O O Si Si Si Si O O O O O O O O Si O O Si Si Si O O Si O Si O Hf O O O Hf Hf Hf O O O Hf Hf O O O Hf Hf O O Hf O O O O Hf O O Hf Hf Hf O O O O O O Hf O Hf O O O O O Hf O Hf Hf O Hf O Hf O O O O O O Hf O Hf O O O O O Hf Hf O O O O O O O O O O O Ca Nb O Ca Nb Ca Ca Ca O Ca O O", "tags": "1010111101100101101110101000101111011100001000010010101001000001011011002222222111221221121211111221122211222111212121212121212122112212121112111111111111111111111", "positions_angstrom": [[5.209, 9.639, 16.019], [9.276, 6.598, 8.88], [1.255, 9.938, 10.081], [2.996, 5.014, 5.163], [4.661, 2.909, 16.331], [7.873, 8.212, 12.171], [9.638, 1.731, 12.309], [9.142, 10.133, 9.866], [1.563, 6.036, 6.894], [8.656, 6.267, 10.339], [10.358, 9.644, 10.842], [9.256, 2.443, 7.448], [2.486, 1.594, 8.888], [5.831, 9.424, 13.314], [8.118, 1.306, 7.337], [6.599, 10.078, 10.774], [2.022, 10.138, 14.597], [5.619, 5.34, 8.434], [3.246, 0.894, 11.179], [2.61, 0.231, 9.822], [9.116, 3.416, 12.542], [3.418, 9.474, 7.417], [0.59, 4.423, 13.943], [8.483, 7.932, 8.362], [10.256, 0.012, 12.205], [4.455, 5.193, 5.866], [5.246, 6.572, 5.504], [1.819, 4.564, 6.231], [6.322, 9.107, 14.907], [4.248, 5.209, 7.524], [3.718, 2.432, 11.053], [0.951, 3.459, 10.371], [0.42, 4.744, 11.21], [8.226, 1.541, 11.339], [0.328, 7.123, 8.827], [4.123, 5.931, 12.503], [6.406, 8.88, 11.888], [5.187, 2.76, 11.316], [0.644, 3.569, 8.735], [4.739, 2.2, 7.58], [10.146, 8.079, 6.452], [4.772, 8.794, 6.841], [8.991, 7.164, 11.699], [6.522, 4.073, 7.915], [7.016, 1.912, 6.303], [3.622, 9.763, 9.02], [6.17, 6.789, 7.962], [5.514, 7.75, 11.156], [5.922, 2.996, 6.824], [5.887, 7.631, 6.589], [7.786, 0.484, 10.165], [8.675, 8.676, 6.936], [2.583, 3.472, 10.671], [8.685, 10.321, 6.985], [0.319, 2.163, 11.129], [0.257, 4.085, 6.128], [2.465, 3.141, 6.752], [9.377, 6.084, 12.835], [2.119, 8.528, 7.27], [7.323, 1.287, 8.751], [10.026, 3.853, 7.581], [3.101, 0.407, 6.684], [5.366, 3.873, 5.564], [5.323, 6.146, 11.503], [0.922, 7.451, 7.333], [4.016, 4.393, 16.543], [5.103, 5.592, 16.417], [9.201, 5.213, 7.981], [10.158, 4.669, 12.672], [5.4, 5.317, 10.016], [3.167, 1.871, 7.432], [7.318, 8.254, 6.098], [9.588, 2.518, 22.307], [8.234, 9.521, 23.768], [2.983, 6.017, 23.778], [8.233, 6.017, 23.769], [9.601, 6.016, 22.3], [6.932, 4.265, 23.407], [9.601, 9.519, 22.299], [9.326, 6.136, 20.164], [3.995, 0.725, 18.117], [6.766, 9.543, 19.79], [1.686, 7.767, 23.408], [6.938, 7.768, 23.399], [1.255, 0.818, 18.17], [8.175, 0.781, 21.817], [5.784, 2.52, 23.836], [0.003, 2.514, 18.541], [7.954, 7.795, 19.669], [2.925, 4.26, 21.826], [3.864, 4.345, 18.195], [1.679, 0.769, 23.415], [1.536, 6.025, 19.774], [4.084, 9.53, 20.082], [2.708, 5.025, 15.823], [6.809, 6.084, 19.951], [5.345, 9.497, 18.253], [0.531, 2.518, 23.837], [5.454, 4.265, 22.023], [5.346, 2.481, 18.464], [2.575, 4.274, 19.741], [4.349, 6.018, 22.305], [0.205, 4.265, 22.024], [5.793, 6.023, 23.827], [1.539, 9.507, 19.896], [9.29, 2.49, 20.201], [2.937, 7.77, 21.823], [5.453, 0.772, 22.023], [4.337, 2.519, 22.314], [1.525, 2.549, 19.985], [2.668, 0.755, 19.687], [4.076, 6.03, 20.135], [5.794, 9.516, 23.829], [6.568, 7.76, 18.05], [5.464, 7.769, 22.011], [9.215, 0.811, 18.238], [6.932, 0.77, 23.406], [6.552, 0.875, 17.974], [4.348, 9.519, 22.307], [0.094, 9.577, 18.393], [2.975, 2.52, 23.796], [2.69, 7.803, 19.639], [8.176, 4.259, 21.818], [7.844, 4.285, 19.756], [0.542, 6.021, 23.831], [1.319, 7.866, 17.952], [2.982, 9.521, 23.779], [4.068, 2.516, 20.097], [0.205, 0.772, 22.024], [2.924, 0.781, 21.828], [5.387, 6.12, 18.462], [4.044, 7.796, 18.148], [1.68, 4.265, 23.414], [8.225, 2.52, 23.786], [9.275, 7.787, 18.092], [0.216, 7.768, 22.014], [1.251, 4.148, 17.98], [8.188, 7.77, 21.814], [7.867, 0.767, 19.72], [0.007, 6.014, 18.367], [9.333, 9.509, 20.108], [0.541, 9.515, 23.83], [6.766, 2.467, 19.98], [2.005, 2.509, 15.497], [7.749, 9.815, 15.19], [10.04, 2.811, 16.478], [9.714, 1.387, 13.948], [0.024, 8.263, 14.253], [0.06, 5.917, 16.316], [6.646, 5.532, 12.241], [6.646, 7.526, 14.972], [1.741, 7.24, 15.698], [0.239, 10.073, 14.437], [10.255, 9.954, 16.268], [3.506, 0.877, 15.85], [0.921, 3.891, 15.781], [5.571, 5.796, 14.237], [7.199, 3.751, 11.13], [8.44, 1.163, 16.12], [9.261, 4.331, 18.396], [8.79, 7.724, 15.75], [10.253, 8.091, 11.247], [6.407, 4.242, 18.276]]}, "structure_after_r2SCAN": {"cell_angstrom": [10.5, 10.5, 29.0], "elements": "O Si O O O O Si O O O Si O O O Si O O Si O Si O Si O O O Si O Si Si O Si Si O O O O Si O O O O O Si O O O O O Si Si Si Si O O O O O O O O Si O O Si Si Si O O Si O Si O Hf O O O Hf Hf Hf O O O Hf Hf O O O Hf Hf O O Hf O O O O Hf O O Hf Hf Hf O O O O O O Hf O Hf O O O O O Hf O Hf Hf O Hf O Hf O O O O O O Hf O Hf O O O O O Hf Hf O O O O O O O O O O O Ca Nb O Ca Nb Ca Ca Ca O Ca O O", "tags": "1010111101100101101110101000101111011100001000010010101001000001011011002222222111221221121211111221122211222111212121212121212122112212121112111111111111111111111", "positions_angstrom": [[5.124, 9.985, 15.774], [9.276, 6.598, 8.88], [1.239, 9.966, 10.063], [2.996, 5.014, 5.163], [4.67, 3.482, 15.886], [7.792, 8.322, 12.077], [9.588, 1.905, 12.191], [9.126, 10.197, 9.822], [1.563, 6.036, 6.894], [8.613, 6.307, 10.315], [10.327, 9.722, 10.817], [9.256, 2.443, 7.448], [2.486, 1.594, 8.888], [5.675, 9.552, 13.128], [8.118, 1.306, 7.337], [6.535, 10.126, 10.657], [2.059, 10.593, 14.427], [5.619, 5.34, 8.434], [3.223, 0.925, 11.174], [2.607, 0.239, 9.821], [9.045, 3.592, 12.331], [3.418, 9.474, 7.417], [0.592, 4.508, 13.714], [8.483, 7.932, 8.362], [10.204, 0.158, 12.126], [4.455, 5.193, 5.866], [5.246, 6.572, 5.504], [1.819, 4.564, 6.231], [6.24, 9.377, 14.72], [4.248, 5.209, 7.524], [3.692, 2.465, 11.072], [0.96, 3.564, 10.348], [0.404, 4.896, 11.071], [8.172, 1.616, 11.284], [0.328, 7.123, 8.827], [4.209, 5.948, 12.549], [6.308, 8.946, 11.775], [5.15, 2.786, 11.384], [0.644, 3.569, 8.735], [4.739, 2.2, 7.58], [10.146, 8.079, 6.452], [4.772, 8.794, 6.841], [8.91, 7.264, 11.644], [6.522, 4.073, 7.915], [7.016, 1.912, 6.303], [3.622, 9.763, 9.02], [6.17, 6.789, 7.962], [5.459, 7.78, 11.043], [5.922, 2.996, 6.824], [5.887, 7.631, 6.589], [7.764, 0.516, 10.147], [8.675, 8.676, 6.936], [2.583, 3.524, 10.668], [8.685, 10.321, 6.985], [0.307, 2.281, 11.079], [0.257, 4.085, 6.128], [2.465, 3.141, 6.752], [9.357, 6.231, 12.792], [2.119, 8.528, 7.27], [7.323, 1.287, 8.751], [10.026, 3.853, 7.581], [3.101, 0.407, 6.684], [5.366, 3.873, 5.564], [5.332, 6.194, 11.482], [0.922, 7.451, 7.333], [3.853, 4.853, 16.232], [4.832, 6.152, 16.185], [9.201, 5.213, 7.981], [10.112, 4.82, 12.523], [5.368, 5.31, 10.005], [3.167, 1.871, 7.432], [7.318, 8.254, 6.098], [9.385, 3.016, 22.008], [8.03, 10.02, 23.469], [2.78, 6.516, 23.479], [8.03, 6.516, 23.47], [9.398, 6.515, 22.002], [6.729, 4.764, 23.108], [9.398, 10.017, 22.0], [9.128, 6.615, 19.869], [3.824, 1.247, 17.8], [6.573, 10.044, 19.519], [1.483, 8.266, 23.109], [6.735, 8.267, 23.1], [1.046, 1.281, 17.936], [7.972, 1.28, 21.519], [5.58, 3.018, 23.537], [-0.194, 2.965, 18.282], [7.764, 8.281, 19.387], [2.722, 4.758, 21.528], [3.66, 4.666, 17.858], [1.476, 1.268, 23.116], [1.347, 6.492, 19.501], [3.895, 10.034, 19.774], [2.532, 5.458, 15.534], [6.613, 6.581, 19.682], [5.166, 9.986, 17.999], [0.328, 3.016, 23.538], [5.251, 4.764, 21.724], [5.178, 2.987, 18.185], [2.394, 4.731, 19.45], [4.146, 6.516, 22.006], [0.002, 4.764, 21.726], [5.59, 6.521, 23.528], [1.36, 9.981, 19.639], [9.077, 2.98, 19.898], [2.734, 8.268, 21.524], [5.25, 1.27, 21.724], [4.134, 3.018, 22.015], [1.326, 3.027, 19.718], [2.49, 1.246, 19.393], [3.874, 6.491, 19.808], [5.591, 10.015, 23.53], [6.368, 8.26, 17.805], [5.261, 8.268, 21.712], [9.034, 1.258, 17.959], [6.729, 1.269, 23.107], [6.374, 1.361, 17.667], [4.145, 10.018, 22.008], [-0.08, 10.036, 18.163], [2.772, 3.019, 23.497], [2.492, 8.275, 19.358], [7.973, 4.757, 21.52], [7.653, 4.793, 19.461], [0.339, 6.52, 23.533], [1.134, 8.325, 17.703], [2.779, 10.019, 23.48], [3.879, 3.003, 19.81], [0.002, 1.271, 21.725], [2.721, 1.28, 21.529], [5.198, 6.637, 18.194], [3.83, 8.292, 17.846], [1.477, 4.763, 23.115], [8.022, 3.018, 23.488], [9.088, 8.24, 17.805], [0.012, 8.267, 21.716], [1.05, 4.626, 17.746], [7.985, 8.268, 21.515], [7.668, 1.259, 19.427], [-0.175, 6.477, 18.107], [9.133, 9.988, 19.824], [0.338, 10.014, 23.531], [6.562, 2.966, 19.674], [1.951, 2.926, 15.599], [7.636, 10.165, 14.867], [9.842, 3.242, 16.215], [9.704, 1.658, 13.805], [0.137, 8.604, 14.068], [-0.03, 6.34, 16.041], [6.721, 5.642, 12.133], [6.651, 7.813, 14.825], [1.81, 7.647, 15.56], [0.282, 10.414, 14.272], [10.132, 10.325, 16.032], [3.572, 1.376, 15.536], [0.798, 4.293, 15.634], [5.813, 5.9, 14.225], [7.12, 3.798, 11.054], [8.324, 1.503, 15.847], [9.058, 4.817, 18.09], [8.825, 8.123, 15.481], [10.184, 8.173, 11.191], [6.212, 4.766, 17.984]]}, "run_times": ["melt and quench of 2 cells with the learned potential PET-MAD, 64 runs (163 atoms): 3,437 to 7,328 s each on 4 vCPUs (AMD EPYC).", "r²SCAN relaxation, 128 runs (163 atoms): 124 to 927 s each on 16 vCPUs (AMD EPYC, Intel Xeon).", "HSE06 single point, 4 runs (163 atoms): 582 to 1,084 s each on 16 vCPUs (AMD EPYC, Intel Xeon)."]}